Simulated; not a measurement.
{"series": "Ions by the loss of I from MClI3, in the gas", "what_changes": "the central atom, M", "about": "These values are gathered from the members' own records, and the series may have further members that aren't given here. A pair of members is compared in the methods that have both. The methods disagree on it if two put it in opposite orders, each by more than any stated margin, and it's otherwise too close to tell if one is within that margin. Signs are counted likewise. A percentage is null where the mean size is within the margin. Agreement between methods doesn't show that they're right.", "quantities": [{"quantity": "the threshold at 0 K of dissociative attachment, with the electron on what is lost, in eV", "methods_and_checks": ["A threshold is the least energy that an electron has to bring for the parts at rest, with no barrier or resonance calculated, and a negative one means that the step gives out energy. Single points in PySCF, in a triple-zeta basis with diffuse functions (quadruple zeta for CCSD(T)), on ωB97X-D3(BJ) structures, with a shared spin–orbit shift and, unless the value is vertical, zero-point energy. A member may never have been made. Each ion has the lowest form that any start reached. Other isomers weren't searched for, and may lie lower. Thresholds of attachment aren't checked against measurements."], "members": [{"member": "e⁻ + CClI3 → CClI2 + I⁻", "ωB97M-V": -1.38, "PBE0-D3(BJ)": -1.46, "r²SCAN-D4": -1.65, "B2GP-PLYP-D3(BJ)": -1.27, "CCSD(T)": -1.36}, {"member": "e⁻ + SiClI3 → SiClI2 + I⁻", "ωB97M-V": -0.06, "PBE0-D3(BJ)": -0.11, "r²SCAN-D4": -0.25, "B2GP-PLYP-D3(BJ)": -0.03, "CCSD(T)": -0.1}, {"member": "e⁻ + GeClI3 → GeClI2 + I⁻", "ωB97M-V": -0.67, "PBE0-D3(BJ)": -0.62, "r²SCAN-D4": -0.76, "B2GP-PLYP-D3(BJ)": -0.52, "CCSD(T)": -0.6}, {"member": "e⁻ + SnClI3 → SnClI2 + I⁻", "ωB97M-V": -0.69, "PBE0-D3(BJ)": -0.67, "r²SCAN-D4": -0.8, "B2GP-PLYP-D3(BJ)": -0.58, "CCSD(T)": -0.64}], "agreement": {"margin": 0.05, "all methods": {"on_each_member's_sign": {"agree": 3, "disagree": 0, "too_close_to_tell": 1}, "on_each_pair's_order": {"agree": 5, "disagree": 0, "too_close_to_tell": 1}}, "PBE0-D3(BJ) against ωB97M-V": {"on_each_member's_sign": {"agree": 4, "disagree": 0}, "on_each_pair's_order": {"agree": 5, "disagree": 0, "too_close_to_tell": 1}, "mean_difference": -0.015, "mean_absolute_difference_as_percent_of_the_mean_size": 7.1, "mean_absolute_difference_in_changes_between_members_as_percent_of_their_mean_size": 11.6}, "r²SCAN-D4 against ωB97M-V": {"on_each_member's_sign": {"agree": 4, "disagree": 0}, "on_each_pair's_order": {"agree": 5, "disagree": 0, "too_close_to_tell": 1}, "mean_difference": -0.165, "mean_absolute_difference_as_percent_of_the_mean_size": 23.6, "mean_absolute_difference_in_changes_between_members_as_percent_of_their_mean_size": 15.6}, "B2GP-PLYP-D3(BJ) against ωB97M-V": {"on_each_member's_sign": {"agree": 3, "disagree": 0, "too_close_to_tell": 1}, "on_each_pair's_order": {"agree": 5, "disagree": 0, "too_close_to_tell": 1}, "mean_difference": 0.1, "mean_absolute_difference_as_percent_of_the_mean_size": 14.3, "mean_absolute_difference_in_changes_between_members_as_percent_of_their_mean_size": 9.0}, "CCSD(T) against ωB97M-V": {"on_each_member's_sign": {"agree": 4, "disagree": 0}, "on_each_pair's_order": {"agree": 5, "disagree": 0, "too_close_to_tell": 1}, "mean_difference": 0.025, "mean_absolute_difference_as_percent_of_the_mean_size": 6.4, "mean_absolute_difference_in_changes_between_members_as_percent_of_their_mean_size": 9.0}}}, {"quantity": "the threshold at 0 K of dissociative ionisation, in eV", "methods_and_checks": ["A threshold is the least energy that an electron has to bring for the parts at rest, with no barrier or resonance calculated, and a negative one means that the step gives out energy. Single points in PySCF, in a triple-zeta basis with diffuse functions (quadruple zeta for CCSD(T)), on ωB97X-D3(BJ) structures, with a shared spin–orbit shift and, unless the value is vertical, zero-point energy. A member may never have been made. Each ion has the lowest form that any start reached. Other isomers weren't searched for, and may lie lower. The check that follows covers only the members that are marked as within it. On 16 measured thresholds of dissociative ionisation (of halomethanes, three hydrides and three carbonyls), ωB97M-V is off by a mean of 0.25 eV (2.1%), which passes the limit of 3% that was set beforehand, as do its trends."], "members": [{"member": "e⁻ + CClI3 → CClI2⁺ + I + 2 e⁻", "note": "It's within the check.", "ωB97M-V": 9.19, "PBE0-D3(BJ)": 9.15, "r²SCAN-D4": 8.96, "B2GP-PLYP-D3(BJ)": 9.18, "CCSD(T)": 9.19}, {"member": "e⁻ + SiClI3 → SiClI2⁺ + I + 2 e⁻", "ωB97M-V": 10.23, "PBE0-D3(BJ)": 10.33, "r²SCAN-D4": 10.24, "B2GP-PLYP-D3(BJ)": 10.23, "CCSD(T)": 10.2}, {"member": "e⁻ + GeClI3 → GeClI2⁺ + I + 2 e⁻", "ωB97M-V": 10.14, "PBE0-D3(BJ)": 10.23, "r²SCAN-D4": 10.17, "B2GP-PLYP-D3(BJ)": 10.18, "CCSD(T)": 10.12}, {"member": "e⁻ + SnClI3 → SnClI2⁺ + I + 2 e⁻", "ωB97M-V": 10.23, "PBE0-D3(BJ)": 10.28, "r²SCAN-D4": 10.26, "B2GP-PLYP-D3(BJ)": 10.26, "CCSD(T)": 10.21}], "agreement": {"margin": 0.05, "all methods": {"on_each_member's_sign": {"agree": 4, "disagree": 0}, "on_each_pair's_order": {"agree": 3, "disagree": 0, "too_close_to_tell": 3}}, "PBE0-D3(BJ) against ωB97M-V": {"on_each_member's_sign": {"agree": 4, "disagree": 0}, "on_each_pair's_order": {"agree": 4, "disagree": 0, "too_close_to_tell": 2}, "mean_difference": 0.05, "mean_absolute_difference_as_percent_of_the_mean_size": 0.7, "mean_absolute_difference_in_changes_between_members_as_percent_of_their_mean_size": 14.3}, "r²SCAN-D4 against ωB97M-V": {"on_each_member's_sign": {"agree": 4, "disagree": 0}, "on_each_pair's_order": {"agree": 5, "disagree": 0, "too_close_to_tell": 1}, "mean_difference": -0.04, "mean_absolute_difference_as_percent_of_the_mean_size": 0.8, "mean_absolute_difference_in_changes_between_members_as_percent_of_their_mean_size": 24.9}, "B2GP-PLYP-D3(BJ) against ωB97M-V": {"on_each_member's_sign": {"agree": 4, "disagree": 0}, "on_each_pair's_order": {"agree": 4, "disagree": 0, "too_close_to_tell": 2}, "mean_difference": 0.015, "mean_absolute_difference_as_percent_of_the_mean_size": 0.2, "mean_absolute_difference_in_changes_between_members_as_percent_of_their_mean_size": 5.6}, "CCSD(T) against ωB97M-V": {"on_each_member's_sign": {"agree": 4, "disagree": 0}, "on_each_pair's_order": {"agree": 5, "disagree": 0, "too_close_to_tell": 1}, "mean_difference": -0.0175, "mean_absolute_difference_as_percent_of_the_mean_size": 0.2, "mean_absolute_difference_in_changes_between_members_as_percent_of_their_mean_size": 2.8}}}, {"quantity": "the threshold at 0 K of dissociative attachment, with the electron on what remains, in eV", "methods_and_checks": ["A threshold is the least energy that an electron has to bring for the parts at rest, with no barrier or resonance calculated, and a negative one means that the step gives out energy. Single points in PySCF, in a triple-zeta basis with diffuse functions (quadruple zeta for CCSD(T)), on ωB97X-D3(BJ) structures, with a shared spin–orbit shift and, unless the value is vertical, zero-point energy. A member may never have been made. Each ion has the lowest form that any start reached. Other isomers weren't searched for, and may lie lower. Thresholds of attachment aren't checked against measurements."], "members": [{"member": "e⁻ + CClI3 → CClI2⁻ + I", "ωB97M-V": -0.73, "PBE0-D3(BJ)": -0.68, "r²SCAN-D4": -0.92, "B2GP-PLYP-D3(BJ)": -0.6, "CCSD(T)": -0.79}, {"member": "e⁻ + SiClI3 → SiClI2⁻ + I", "ωB97M-V": -0.4, "PBE0-D3(BJ)": -0.18, "r²SCAN-D4": -0.21, "B2GP-PLYP-D3(BJ)": -0.2, "CCSD(T)": -0.33}, {"member": "e⁻ + GeClI3 → GeClI2⁻ + I", "ωB97M-V": -1.57, "PBE0-D3(BJ)": -1.35, "r²SCAN-D4": -1.42, "B2GP-PLYP-D3(BJ)": -1.33, "CCSD(T)": -1.45}, {"member": "e⁻ + SnClI3 → SnClI2⁻ + I", "ωB97M-V": -1.72, "PBE0-D3(BJ)": -1.55, "r²SCAN-D4": -1.62, "B2GP-PLYP-D3(BJ)": -1.61, "CCSD(T)": -1.67}], "agreement": {"margin": 0.05, "all methods": {"on_each_member's_sign": {"agree": 4, "disagree": 0}, "on_each_pair's_order": {"agree": 6, "disagree": 0}}, "PBE0-D3(BJ) against ωB97M-V": {"on_each_member's_sign": {"agree": 4, "disagree": 0}, "on_each_pair's_order": {"agree": 6, "disagree": 0}, "mean_difference": 0.165, "mean_absolute_difference_as_percent_of_the_mean_size": 14.9, "mean_absolute_difference_in_changes_between_members_as_percent_of_their_mean_size": 11.7}, "r²SCAN-D4 against ωB97M-V": {"on_each_member's_sign": {"agree": 4, "disagree": 0}, "on_each_pair's_order": {"agree": 6, "disagree": 0}, "mean_difference": 0.0625, "mean_absolute_difference_as_percent_of_the_mean_size": 14.3, "mean_absolute_difference_in_changes_between_members_as_percent_of_their_mean_size": 24.8}, "B2GP-PLYP-D3(BJ) against ωB97M-V": {"on_each_member's_sign": {"agree": 4, "disagree": 0}, "on_each_pair's_order": {"agree": 6, "disagree": 0}, "mean_difference": 0.17, "mean_absolute_difference_as_percent_of_the_mean_size": 15.4, "mean_absolute_difference_in_changes_between_members_as_percent_of_their_mean_size": 9.6}, "CCSD(T) against ωB97M-V": {"on_each_member's_sign": {"agree": 4, "disagree": 0}, "on_each_pair's_order": {"agree": 6, "disagree": 0}, "mean_difference": 0.045, "mean_absolute_difference_as_percent_of_the_mean_size": 6.8, "mean_absolute_difference_in_changes_between_members_as_percent_of_their_mean_size": 11.7}}}]}